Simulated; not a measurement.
{"formula": "Cs2BaThSe4", "space_group": "P2/m", "property": "Bader charges", "method": {"name": "r²SCAN+rVV10, with Bader's analysis of the density", "program": "our DFT code", "known_error": "In our tests on over 100 crystals, our DFT code's and VASP's mean charges of an element differed by 0.01 e in the median, and by about 0.3 e at most, in perchlorates, where our DFT code's match a calculation with all the electrons."}, "notes": ["A Bader charge is not an oxidation state: in a salt it's usually smaller, and in an alloy it also counts how the atoms share the space.", "Our own script averages the atoms' charges, and gives any maximum of the density on a bond between two like atoms of a non-metal or metalloid to those atoms.", "The values leave out spin–orbit coupling.", "The remaining notes are on the crystal's structure and ground state.", "The gap in r²SCAN+rVV10 is typically 20 to 30% too narrow, by our tests."], "structure": {"cell": {"a": 7.989, "b": 4.507, "c": 8.693, "beta": 107.25}, "sites": [["Cs", "1a", 0, 0, 0], ["Cs", "1e", 0.5, 0.5, 0], ["Ba", "1f", 0, 0.5, 0.5], ["Th", "1g", 0.5, 0, 0.5], ["Se", "2m", 0.2664, 0, 0.6974], ["Se", "2n", 0.2937, 0.5, 0.3081]], "relaxed_in": "r²SCAN+rVV10", "starting_structure": "a calculated one from the Alexandria database"}, "values": {"mean_charges_e": {"Cs": 0.78, "Ba": 1.43, "Th": 2.25, "Se": -1.31}, "mean_basin_volumes_Å3": {"Cs": 40.4, "Ba": 28.0, "Th": 23.0, "Se": 41.6}}, "ground_state": {"method": "r²SCAN+rVV10", "program": "our DFT code", "energy_above_hull_meV_per_atom": 0, "magnetic_order": "none"}, "run_times": {"this_property": ["Our DFT code, r²SCAN+rVV10 single point with Bader charges (8 atoms, 140 k-points): 32 s on 4 vCPUs (Intel Xeon)."]}}